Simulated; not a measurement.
{"formula": "C22H18N4O4", "space_group": "P-1", "property": "relaxed structure and formation energy", "method": {"name": "r²SCAN+rVV10", "program": "dft", "known_error": "On molecular and organic crystals with hydrogen in our tests, none with a Hubbard U, it put 14 formation energies 0.1 eV per atom below their measured enthalpies, and made volumes 5% too small, on average. Its competing phases and elements may have used any of our builds. Put on one zero, their energies agreed within 0.13 meV per atom in nine of ten, but about one magnetic run in fifty ended in another state."}, "notes": ["The hull is built from a list of measured and predicted phases of these elements, in the same method. Most of those were relaxed by a learned potential and then loosely by DFT, which in a few left the potential's cell as it was.", "The formation energy leaves out zero-point energy, which matters with so much hydrogen, and in our tests those of compounds rich in N–H bonds lay 0.06 to 0.19 eV per atom below their measured enthalpies.", "The cohesive energy is relative to free atoms, and not to free molecules.", "An organic compound can lie far above the hull and still keep, since its bonds change only over high barriers.", "The groups are judged by their atoms' distances, and leave out bonds to metals.", "A label such as C1 counts that element's sites, in the structure's order.", "The formation energy is relative to graphite, H₂ molecules, O₂ molecules and N₂ molecules.", "Our list of phases has no other structure of this formula, so none was compared."], "caution": "Some of these results are doubtful; see the notes after them.", "values": {"formation_energy_eV_per_atom": -0.165, "energy_above_hull_meV_per_atom": 213, "cohesive_energy_eV_per_atom": 5.21, "band_gap_eV": 1.37, "gap_is_direct": false, "least_direct_gap_eV": 1.39, "density_g_per_cm3": 1.57, "volume_Å3_per_atom": 8.87, "magnetic_order": "none", "covalent_groups_of_non_metals_per_formula_unit": {"C4O4": 1, "C9H9N2": 2}, "dimensions_of_bonding": 0, "is_polar": false, "nearest_neighbours_Å": {"H–N": 1.01, "C–H": 1.08, "C–O": 1.25, "C–N": 1.33, "C–C": 1.37}, "neighbours": {"C1 and C2": "1 O at 1.25 Å and 2 C at 1.47 Å", "C3": "1 H at 1.09 Å, 1 N at 1.33 Å and 1 C at 1.39 Å (N–C–C 121°)", "C4, C7, C9, C10 and C11": "1 H at 1.08 Å and 2 C at 1.37 to 1.41 Å (C–C–C 119 to 122°)", "C5 and C6": "1 N at 1.36 to 1.37 Å and 2 C at 1.40 to 1.43 Å", "C8": "3 C (2 at 1.41 and 1 at 1.42 Å)", "H1, H5, H6, H7, H8 and H9": "1 C at 1.08 to 1.09 Å", "H2 and H4": "1 N at 1.01 to 1.03 Å, facing 1 O at 1.83 to 1.95 Å (N–H···O 159 to 166°)", "H3": "1 N at 1.07 Å, facing 1 O at 1.57 Å (N–H···O 174°)", "O1 and O2": "1 C at 1.25 Å", "N1": "1 H at 1.07 Å and 2 C at 1.33 and 1.37 Å (C–N–C 123°)", "N2": "2 H at 1.01 and 1.03 Å (116° apart) and 1 C at 1.36 Å"}, "lowest_mixture_of_other_formulas": [{"formula": "C", "share_of_atoms": 0.448}, {"formula": "NH3·H2O", "space_group": "Pbca", "share_of_atoms": 0.438, "formation_energy_eV_per_atom": -0.675}, {"formula": "NH4CH2O2N", "space_group": "Ibam", "share_of_atoms": 0.115, "formation_energy_eV_per_atom": -0.731, "structure_is_from": "the Materials Project"}], "energy_above_that_mixture_meV_per_atom": 213}, "measured": ["Measured at an unlisted temperature: a = 7.209 Å, b = 7.861 Å, c = 8.443 Å, α = 71.93°, β = 88.38° and γ = 89.83° (Bertolasi et al., Acta Crystallographica B, 2001; COD 2103721). The relaxed volume is 6.4% smaller. In the measured cell, the relaxed fractional coordinates put every atom but H within 0.19 Å of its measured place, and every H within 0.32 Å. A measured place of H is often rough, above all where it was found with X-rays, which hardly see H and put it too near the atom that it is bonded to.", "Measured: volume 9.47 Å³/atom (296 K, diffraction)."], "structure": {"cell": {"a": 6.863, "b": 7.691, "c": 8.407, "alpha": 74.02, "beta": 86.19, "gamma": 88.19}, "sites": [["C", "2i", 0.0373, 0.0617, 0.3762], ["C", "2i", 0.0733, 0.1003, 0.5338], ["C", "2i", 0.2024, 0.549, 0.2561], ["C", "2i", 0.2526, 0.7298, 0.2248], ["C", "2i", 0.2706, 0.555, 0.9749], ["C", "2i", 0.2739, 0.4625, 0.8489], ["C", "2i", 0.3136, 0.8236, 0.0666], ["C", "2i", 0.3282, 0.7389, 0.9371], ["C", "2i", 0.3422, 0.5596, 0.6898], ["C", "2i", 0.3973, 0.8291, 0.775], ["C", "2i", 0.404, 0.7385, 0.6547], ["H", "2i", 0.1563, 0.4632, 0.3778], ["H", "2i", 0.145, 0.2256, 0.9887], ["H", "2i", 0.168, 0.3309, 0.1705], ["H", "2i", 0.1934, 0.2426, 0.7806], ["H", "2i", 0.2402, 0.7932, 0.3248], ["H", "2i", 0.3483, 0.9657, 0.0384], ["H", "2i", 0.3474, 0.4906, 0.5931], ["H", "2i", 0.44, 0.9692, 0.7475], ["H", "2i", 0.4616, 0.805, 0.5302], ["O", "2i", 0.0836, 0.134, 0.2262], ["O", "2i", 0.1604, 0.2206, 0.5732], ["N", "2i", 0.2104, 0.4692, 0.1346], ["N", "2i", 0.2201, 0.2871, 0.8813]], "relaxed_in": "r²SCAN+rVV10", "before_relaxation": {"source": "a measured one from the Crystallography Open Database", "space_group": "P-1", "cell": {"a": 7.209, "b": 7.861, "c": 8.443, "alpha": 71.93, "beta": 88.38, "gamma": 89.83}, "sites": [["C", "2i", 0.0381, 0.0613, 0.3774], ["C", "2i", 0.0657, 0.1009, 0.5336], ["C", "2i", 0.1941, 0.5498, 0.2414], ["C", "2i", 0.2448, 0.7288, 0.2044], ["C", "2i", 0.272, 0.5502, 0.967], ["C", "2i", 0.2779, 0.4568, 0.8463], ["C", "2i", 0.3113, 0.8179, 0.0487], ["C", "2i", 0.3299, 0.7318, 0.9245], ["C", "2i", 0.3474, 0.551, 0.6886], ["C", "2i", 0.401, 0.8191, 0.7628], ["C", "2i", 0.4088, 0.7288, 0.6485], ["H", "2i", 0.148, 0.467, 0.354], ["H", "2i", 0.156, 0.233, 0.98], ["H", "2i", 0.169, 0.343, 0.159], ["H", "2i", 0.1996, 0.252, 0.7931], ["H", "2i", 0.228, 0.787, 0.292], ["H", "2i", 0.336, 0.941, 0.019], ["H", "2i", 0.35, 0.488, 0.604], ["H", "2i", 0.44, 0.953, 0.742], ["H", "2i", 0.463, 0.789, 0.531], ["O", "2i", 0.0853, 0.1352, 0.2274], ["O", "2i", 0.1452, 0.2219, 0.5722], ["N", "2i", 0.2073, 0.4671, 0.1263], ["N", "2i", 0.2233, 0.282, 0.8837]]}}, "notes_on_the_results": {"notes": ["DFT reaches this structure both by itself and after a learned potential has taken the relaxation's first steps. No distortion of lower symmetry was looked for, except any that an order of spins or orbitals brings, so the crystal may be unstable against one.", "Its volume ends 6% smaller than in the measured structure from which it began. The calculation leaves out thermal and zero-point expansion.", "The strongest bonds, judged by their lengths, form separate C₉H₉N₂ and C₄O₄ groups, and the shortest contact between those is H–O at 1.57 Å. Between atoms other than H it is O–N at 2.64 Å.", "No moments survive from a start with parallel spins.", "The band gap is indirect, from a point near k = (−0.13, 0.24, 0.14) to the zone-boundary point k = (0, 0.5, 0). At their nearest, the two edges' k-points lie 0.30 Å⁻¹ apart. The least direct gap lies at the zone-boundary point k = (0, 0.5, 0). Here k is in the reciprocal axes of the conventional cell.", "In our tests on crystals of molecules, so narrow a gap in r²SCAN+rVV10 was typically 25 to 40% narrower than HSE06's, which may itself be too narrow."]}, "run_times": {"relaxation_and_ground_state": ["The learned potential PET-MAD, first guess at the structure, which DFT may not use (48 atoms): 56 s on 4 vCPUs (AMD EPYC).", "r²SCAN+rVV10 single point, 2 runs (48 atoms, spin-polarised): 11 s (3×3×3 k-mesh) and 14 s (24 k-points) on 16 vCPUs (AMD EPYC).", "r²SCAN+rVV10 relaxation, 5 runs (48 atoms): from 13 s (24 k-points, 2 steps) to 27 s (3×3×3 k-mesh, 14 steps) on 16 vCPUs (AMD EPYC), summing to 93 s.", "r²SCAN+rVV10 single point with band energies, 2 runs (48 atoms, 24 k-points): 11 s (bands at 44 k-points) and 21 s (bands at 105 k-points) on 16 vCPUs (AMD EPYC).", "Together these used 44 vCPU-minutes."]}}